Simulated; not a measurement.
{"formula": "CuIn2Se2S2", "space_group": "C2", "property": "plasma frequency and Fermi velocity", "method": {"name": "r²SCAN+rVV10", "program": "The DFT code and BoltzTraP2 26.3.1", "known_error": "In our tests on 28 metals, its plasma frequencies missed the measured ones by 13% in the median and were mostly too high, most of all in the magnets Fe and FeSn, at 1.7 and 2.6 times the measured."}, "notes": ["BoltzTraP2 interpolated the bands from 330 irreducible k-points. The sums over the Fermi surface are at 300 K, without spin–orbit coupling. The plasma frequency is Drude's, unscreened. All electrons are taken to have one mean free path λ, which isn't calculated. Correlations that make electrons heavier are left out.", "These are the figures of the magnetic order that is given, and can change much with that order."], "caution": "The crystal's structure or ground state is in some doubt; see the notes after the results.", "values": {"plasma_frequency_eV": 2.12, "rms_fermi_velocity_1e5_m_per_s": 2.44, "resistivity_times_mean_free_path_1e-16_ohm_m2": 28.9, "lowest_plasma_frequency_eV": 1.96, "highest_plasma_frequency_eV": 2.3, "resistivity_times_mean_free_path_along_best_axis_1e-16_ohm_m2": 25.0, "resistivity_times_mean_free_path_along_worst_axis_1e-16_ohm_m2": 32.4, "spin_polarisation_of_current_percent": -30}, "structure": {"cell": {"a": 7.711, "b": 11.378, "c": 5.432, "beta": 134.5}, "sites": [["Cu", "2a", 0, 0, 0], ["In", "2a", 0, 0.5044, 0], ["In", "2b", 0, 0.7638, 0.5], ["Se", "4c", 0.201, 0.1389, 0.4629], ["S", "4c", 0.2452, 0.3812, 0.9608]], "relaxed_in": "r²SCAN+rVV10", "starting_structure": "a calculated one from the Open Quantum Materials Database"}, "ground_state": {"method": "r²SCAN+rVV10", "program": "dft", "energy_above_hull_meV_per_atom": 88, "magnetic_order": "ferromagnetic", "kind_of_order_is_decided_in_this_method": false}, "notes_on_the_results": {"notes": ["The plasma frequency is 2.30 eV at 15° from c, 2.10 at 15° from the normal to the bc plane and 1.96 along b, with a root mean square of 2.12.", "The resistivity times λ is 25.0 × 10⁻¹⁶ Ω m² at 3° from c, 30.4 at 3° from the normal to the bc plane and 32.4 along b, with a harmonic mean of 28.9.", "The mean plasma frequency is 1.25 eV for the majority spin and 1.71 eV for the minority spin, which add in squares. In these sums the two spins have 0.22 and 0.48 states per eV and atom, with root-mean-square velocities of 2.57 and 2.38 × 10⁵ m/s. With one relaxation time, the current's spin polarisation is 30%, in favour of the minority spin.", "The remaining notes are on the crystal's structure and ground state.", "The magnetic order is undecided, since the lowest states are too close to rank with confidence. DFT often gives a metal weak moments that the real one lacks, so this one's may not be real."]}, "run_times": {"this_property": ["r²SCAN+rVV10 single point with band energies, 3 runs (7 atoms, 600 k-points, spin-polarised): from 34 s (bands at 130 k-points) to 1.9 min (bands at 330 k-points) on 16 vCPUs, summing to 3.6 min.", "BoltzTraP2, band interpolation and Boltzmann transport, 2 runs (7 atoms, 7 bands): 4 s (130 irreducible k-points) and 5 s (330 irreducible k-points) on 4 vCPUs (AMD EPYC).", "Together these used 58 vCPU-minutes."]}}